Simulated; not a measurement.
{"formula": "LaScTeO6", "space_group": "P-31c", "property": "electric field gradients and quadrupole couplings", "method": {"name": "r²SCAN", "program": "dft", "known_error": "In our tests on 74 crystals, 83 quadrupole couplings of various elements lay typically 10% from the measured ones, and within 25% four times in five, though small ones can be far off."}, "notes": ["The gradients are for atoms at rest. Vzz is the tensor's principal value of largest size. A coupling is the size of eQVzz/h, for the isotope's tabulated quadrupole moment Q (Stone, IAEA, INDC(NDS)-0833, 2021).", "Spin–orbit coupling is left out, which can move the gradients at and beside Te. In our tests it moved some heavy elements' by next to nothing, and Bi's in Bi₂Se₃ by over half.", "The remaining notes are on the crystal's structure and ground state.", "The gap in r²SCAN is typically 20 to 30% too narrow, by our tests."], "structure": {"cell": {"a": 5.348, "c": 10.247}, "sites": [["La", "2b", 0, 0, 0], ["Sc", "2c", "1/3", "2/3", 0.25], ["Te", "2d", "2/3", "1/3", 0.25], ["O", "12i", 0.0249, 0.3809, 0.6437]], "relaxed_in": "r²SCAN", "starting_structure": "a calculated one from the Alexandria database"}, "values": {"sites": {"La": {"Vzz_1e21_V_per_m2": -5.44, "asymmetry": 0.0, "isotope": "139La", "quadrupole_coupling_size_MHz": 27.1, "highest_NQR_line_MHz": 5.81}, "Sc": {"Vzz_1e21_V_per_m2": 2.67, "asymmetry": 0.0, "Vzz_axis": "along c", "isotope": "45Sc", "quadrupole_coupling_size_MHz": 14.2, "highest_NQR_line_MHz": 3.04}, "Te": {"Vzz_1e21_V_per_m2": 1.17, "asymmetry": 0.0}, "O": {"Vzz_1e21_V_per_m2": 10.2, "asymmetry": 0.16, "isotope": "17O", "quadrupole_coupling_size_MHz": 6.29, "highest_NQR_line_MHz": 1.88}}}, "ground_state": {"method": "r²SCAN", "program": "dft", "energy_above_hull_meV_per_atom": 7, "magnetic_order": "none"}, "run_times": {"this_property": ["r²SCAN single point with electric field gradients (18 atoms, 196 k-points): 9 s on 4 vCPUs (AMD EPYC)."]}}